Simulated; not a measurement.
{"property": "migration barrier of a dopant or an impurity", "host": "Sc2O3", "host_structure": "bixbyite", "guest": "Zr", "defect": "interstitial Zr", "charge": 2, "unpaired_electrons": 0, "choice_of_charge": "A rough first look in r²SCAN tried the charges +4, +3 and +2. This one was taken as the lowest of those over part of the gap. It needn't be the stable one at a given Fermi level.", "definition": "The highest point of the lowest path that was found on which the guest can travel without end in at least one direction, counted from the defect's lowest form (a form is a relaxed local minimum), at a fixed charge and spin. As for diffusion in equilibrium, the path needn't pass through that form, though a guest that starts there has to get out of it first. The guest may take a host atom's site while that atom stays beside it (within 3.3 Å for the lowest form, unless the path has a lower one, and about 4.7 Å on the way, or 0.3 Å more in the larger cell). It leaves out the energy to form the defect, and any trapping at others.", "method": "Plane-wave PAW DFT in our DFT code, on the host's r²SCAN lattice, with the supercell fixed and all atoms free. Forms were relaxed from many starts and joined by climbing-image elastic bands, in r²SCAN at 420 eV, in 80 sites with one mean-value k-point. The search then went on from its low forms and hops in 320 sites with the Γ point. In all it took 266 relaxations and 198 bands in r²SCAN. r²SCAN's barrier is from single points on the deciding structures, at 520 eV with one mean-value k-point. HSE06's adds to each of those the change from r²SCAN to HSE06 in the 80-site cell, where both relaxed the forms and the bands. HSE06 had no search of its own. The barrier has no spin polarisation. Single points at 420 eV, with the searches' k-points, then tested the lowest form and the highest saddle against r²SCAN's triplet and, if that lay under 2.5 eV above, against a start with opposite spins. Warnings about magnetism can come from those. A charged cell has a uniform background, and no correction, which would nearly cancel in a barrier. There is no zero-point, thermal, spin–orbit or added dispersion term.", "known_errors": "Against measured barriers of interstitials, r²SCAN missed 13 in covalent semiconductors, mostly silicon, by 0.11 eV on average (at worst 0.75 too low); 5 of H, Li and He in TiO₂, SnO₂ and In₂O₃ by 0.42 eV on average (at worst 1.15 too low); and 10 loosely measured ones, most in nitrides, by 0.43 eV on average (at worst 1.15 too low). HSE06 did about as well. None was of a halogen or in HfO₂, ZrO₂ or Al₂O₃, and a measured barrier can include trapping or be along a harder direction. The search can miss a lower form or path. A second one, with other random starts and twice the effort, moved 3 of 97 barriers by over 0.1 eV. VASP, on the same structures, came within 0.02 eV of 18 r²SCAN barriers of closed-shell defects in hosts with a gap, on average, and 0.11 at worst.", "migration_barrier_eV": {"r2SCAN": 1.64, "HSE06": 1.73}, "r2SCAN_barrier_is_for_travel": "in all three dimensions", "directions": {"about": "These are r²SCAN's as relaxed, and those by extent count from form A. Directions and planes are in the conventional cell, and stand for their equivalents, which together may span more dimensions than one path does. All but the lowest had a lighter search, and so are upper bounds.", "r2SCAN_barriers_by_extent_of_travel_eV": {"in all three dimensions": 1.64}, "if_it_never_rests_on_a_host_site": {"r2SCAN_barrier_eV": 1.93, "from_a_form_whose_r2SCAN_energy_is_eV": 0.77, "which_is": "Zr between the sites. Nearest to the guest are 3 O at 2.08 Å and 3 O at 2.33 to 2.34 Å."}}, "path": {"about": "Structures and energies here are r²SCAN's as relaxed, before the final single points, and energies count from form A. A letter stands for all of a form's copies by symmetry, and a hop may be taken either way. Up to five of the lowest forms are listed, with those on the path. Other atoms than those named may lie well off their sites.", "forms": {"A": {"r2SCAN_energy_eV": 0.0, "is": "Zr 0.6 Å from a site of Sc, with a displaced Sc atom 2.6 Å from it. Nearest to the guest are 3 O at 2.05 Å and 3 O at 2.44 Å."}, "B": {"r2SCAN_energy_eV": 0.24, "is": "Zr on a site of Sc, with a displaced Sc atom 3.9 Å from it. Nearest to the guest are 6 O at 2.06 to 2.15 Å."}, "C": {"r2SCAN_energy_eV": 0.26, "is": "Zr on a site of Sc, with a displaced Sc atom 3.7 Å from it. Nearest to the guest are 6 O at 2.05 to 2.16 Å."}, "D": {"r2SCAN_energy_eV": 0.55, "is": "Zr 0.3 Å from a site of Sc, with a displaced Sc atom 2.7 Å from it. Nearest to the guest are 6 O at 2.05 to 2.34 Å."}, "E": {"r2SCAN_energy_eV": 0.56, "is": "Zr on a site of Sc, with a displaced Sc atom 2.6 Å from it. Nearest to the guest are 6 O at 2.04 to 2.28 Å."}, "F": {"r2SCAN_energy_eV": 0.77, "is": "Zr between the sites. Nearest to the guest are 3 O at 2.08 Å and 3 O at 2.33 to 2.34 Å."}, "G": {"r2SCAN_energy_eV": 1.28, "is": "Zr between the sites. Nearest to the guest are 6 O at 2.12 to 2.17 Å."}, "H": {"r2SCAN_energy_eV": 1.38, "is": "Zr on a site of Sc, with a displaced Sc atom 4.5 Å from it. Nearest to the guest are 6 O at 2.06 to 2.14 Å."}, "I": {"r2SCAN_energy_eV": 1.41, "is": "Zr between the sites, with a displaced Sc atom 2.6 Å from it. Nearest to the guest are 4 O at 2.06 to 2.25 Å, 2 O at 2.48 to 2.51 Å and 1 Sc at 2.57 Å."}, "J": {"r2SCAN_energy_eV": 1.49, "is": "Zr on a site of Sc, with a displaced Sc atom 3.0 Å from it. Nearest to the guest are 6 O at 2.05 to 2.15 Å."}}, "hops": [{"hop": 1, "between": ["F", "A"], "largest_moves": "Zr by 1.1 Å and Sc by 1.0 Å", "r2SCAN_energies_along_it_eV": [0.77, 0.81, 0.66, 0.27, 0.0]}, {"hop": 2, "between": ["F", "I"], "largest_moves": "Sc by 1.5 Å and Zr by 1.4 Å", "r2SCAN_energies_along_it_eV": [0.77, 1.06, 1.64, 1.53, 1.43, 1.41], "is_the_highest": true, "its_moments_or_occupations_change_on_the_way": true}, {"hop": 3, "between": ["I", "D"], "largest_moves": "Zr by 1.1 Å and Sc by 0.9 Å", "r2SCAN_energies_along_it_eV": [1.41, 1.44, 1.47, 1.19, 0.55]}, {"hop": 4, "between": ["D", "J"], "largest_moves": "Sc by 1.1 Å and Sc by 1.0 Å", "r2SCAN_energies_along_it_eV": [0.55, 0.78, 1.32, 1.58, 1.49]}, {"hop": 5, "between": ["B", "J"], "largest_moves": "Sc by 1.4 Å and Sc by 1.4 Å", "r2SCAN_energies_along_it_eV": [0.24, 0.3, 0.97, 1.54, 1.49, 1.49]}, {"hop": 6, "between": ["C", "B"], "largest_moves": "Sc by 1.2 Å and Sc by 1.2 Å", "r2SCAN_energies_along_it_eV": [0.26, 0.48, 0.76, 0.48, 0.24]}, {"hop": 7, "between": ["H", "C"], "largest_moves": "Sc by 1.1 Å and Sc by 1.1 Å", "r2SCAN_energies_along_it_eV": [1.38, 1.47, 1.13, 0.5, 0.26]}], "a_sequence_of_hops_that_repeats": [1, 2, 3, 4, 5, 6, 7, 7, 6, 5, 4, 3, 2, 1], "at_the_highest_saddle": "Nearest to the guest are 6 O at 2.00 to 2.44 Å."}, "other_spins_with_energies_over_this_lowest_form": [{"unpaired_electrons": 2, "lowest_form_eV": {"r2SCAN_in_the_smaller_cell": 0.38}, "top_of_its_path_eV": {"r2SCAN_in_the_smaller_cell": 2.26}}], "r2SCAN_as_relaxed_by_sites_in_the_supercell_eV": {"80": 1.83, "320": 1.64, "80, for the larger cell's form and saddle": 1.84}, "structures": {"about": "The cells are the host's r²SCAN ones. The atoms are those within 4.5 Å of the guest, in Å from it, as r²SCAN relaxed them. The saddle needn't lie beside the lowest form.", "space_group": "Ia-3 (206)", "conventional_cell_ang": [[9.835, 0.0, 0.0], [0.0, 9.835, 0.0], [0.0, 0.0, 9.835]], "supercell_ang": [[-9.835, 9.835, 9.835], [9.835, -9.835, 9.835], [9.835, 9.835, -9.835]], "lowest_form": ["Zr 0.00 0.00 0.00", "O 1.37 1.00 -1.15", "O -1.15 -1.37 -1.00", "O -1.00 1.15 1.37", "O 1.63 -1.72 -0.59", "O -0.59 -1.63 1.72", "O 1.72 0.59 1.63", "Sc 1.49 -1.49 1.49", "Sc -2.13 -0.29 -2.50", "Sc -2.50 2.13 0.29", "Sc 0.29 2.50 -2.13", "Sc -2.17 -0.34 2.49", "Sc 2.49 2.17 0.34", "Sc 0.34 -2.49 -2.17", "Sc -1.80 -2.85 0.36", "Sc 2.85 -0.36 -1.80", "Sc 0.36 1.80 2.85", "O -0.58 0.96 -3.24", "O -3.24 0.58 -0.96", "O -0.96 3.24 -0.58", "O -3.28 -1.74 1.31", "O 1.74 -1.30 -3.28", "O 1.31 3.28 1.74", "O -0.94 -1.73 -3.64", "O -3.64 0.94 1.73", "O 1.73 3.64 -0.94", "O -0.59 -3.98 -1.03", "O -1.03 0.59 3.98", "O 3.98 1.03 -0.59", "O 1.64 -3.69 1.31", "O 3.69 -1.31 1.64", "O 1.31 -1.64 3.70", "Sc 0.19 -3.32 2.97", "Sc 2.97 -0.18 3.32", "Sc 3.33 -2.97 0.18"], "highest_saddle": ["Zr 0.00 0.00 0.00", "O 0.24 1.87 -0.67", "O -2.13 -0.48 0.06", "O -0.31 -0.52 2.14", "O 0.09 -0.34 -2.22", "O 2.19 -0.71 -0.04", "O 0.09 -2.44 -0.06", "Sc -1.82 0.92 1.64", "Sc 1.90 0.84 -1.61", "Sc 1.35 -1.86 1.62", "Sc -1.44 -1.90 -1.53", "O -0.05 2.08 2.12", "O -2.61 2.16 0.12", "O 2.82 1.93 -0.02", "Sc 1.23 3.20 0.73", "O 2.40 -0.37 2.67", "Sc -3.36 0.76 -1.32", "Sc -1.25 3.23 -1.31", "Sc 0.87 0.75 3.55", "O -2.67 -0.74 -2.65", "Sc 3.68 0.41 1.13", "O -2.17 1.92 -2.67", "Sc -1.23 0.42 -3.80", "O 2.84 -0.43 -2.84", "Sc 1.23 -1.71 -3.46", "O -2.58 -3.17 -0.39", "O -0.29 -3.03 -2.77", "O 0.09 -3.17 2.64", "Sc -1.24 -3.80 1.13", "Sc -1.22 -1.78 3.62", "Sc -3.75 -1.77 0.78", "Sc 3.71 -1.73 -1.34", "O -2.62 -2.65 2.29", "O 2.42 2.39 -2.75", "Sc 0.87 -4.16 -1.36", "O -0.29 4.48 0.07"]}, "warnings_in_any_run_including_those_set_aside": {"cutoff_below_recommended": "The cutoff of 420 eV is below the recommended 500 eV.", "changed_orbitals": "An atom's p, d or f electrons moved to other orbitals or atoms between two SCF runs.", "changed_spin": "The magnetic moment of an atom or the cell changed by 0.1 Bohr magnetons between two SCF runs.", "lost_moment": "An atom or the cell lost its initial magnetic moment.", "neb_electronic_states": "The barrier may be based on energies from two different electronic states.", "changed_order": "The magnetic order differs from the initial order or from that of an earlier SCF run.", "barrier_in_doubt": "The path is highest at an end point, so it has no barrier, to the accuracy of force_tolerance.", "neb_end_point": "The last end point has a residual force of 0.0766 eV/Å, so the barrier from this end point is underestimated."}, "run_times": ["a first look at one charge, with several r²SCAN relaxations side by side, in our DFT code (81 atoms): 392 s on 16 vCPUs (AMD EPYC).", "a stretch of the search, which is many r²SCAN relaxations and elastic bands, in our DFT code, 10 runs (81 to 321 atoms): 373 to 7,473 s each on 16 vCPUs (AMD EPYC).", "r²SCAN single point, in our DFT code, 6 runs (81 atoms): 10 to 28 s each on 16 vCPUs (AMD EPYC).", "r²SCAN single point, at the higher cutoff and on the finer mesh, in our DFT code, 4 runs (321 atoms): 152 to 192 s each on 16 vCPUs (AMD EPYC).", "relaxations in r²SCAN and then in HSE06, in our DFT code (81 atoms): 92 s on 16 vCPUs (AMD EPYC).", "elastic bands in r²SCAN and then in HSE06, with their ends' relaxations, in our DFT code, 3 runs (81 atoms): 790 to 892 s each on 16 vCPUs (AMD EPYC).", "HSE06 single point, in our DFT code (81 atoms): 68 s on 16 vCPUs (AMD EPYC).", "r²SCAN single points that test a closed shell against spin-polarised states, in our DFT code (321 atoms): 684 s on 16 vCPUs (AMD EPYC).", "r²SCAN and HSE06 single points that test a closed shell against spin-polarised states, in our DFT code, 2 runs (81 atoms): 497 to 529 s each on 16 vCPUs (AMD EPYC)."]}